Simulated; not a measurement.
{"formula": "Rb3NiPu2O9", "space_group": "P-3m1", "property": "refractive index and optical absorption", "method": {"name": "r²SCAN+U by independent particles, moved to HSE06's gap, without excitons, local fields, phonons or spin–orbit coupling", "program": "dft", "known_error": "In our test on PbTe, whose gap spin–orbit coupling nearly closes, this method falsely made it a solar cell of 28% efficiency."}, "notes": ["Spin–orbit coupling, which is left out, splits a partly filled f shell, and may change the gap and this spectrum markedly.", "HSE06 can hold up moments and open a false gap in a compound that is really a metal, as many with one d electron or a mixed valence are.", "The onsets share the error of HSE06's gap. We have no test on such magnets, and in our tests on four magnetic dioxides of actinides HSE06 missed the measured gap by 0.3 eV on average.", "The remaining notes are on the crystal's structure and ground state.", "A partly filled 5f shell has several states in r²SCAN, and a calculation can end in one that is up to 0.1 eV per atom above the lowest, with another gap and another ranking of the magnetic orders.", "r²SCAN puts the filled 5f levels of plutonium too high and the empty ones too low, so the real gap may be much wider than r²SCAN's, as it was by 1.5 to 2 eV in our tests of three dioxides.", "r²SCAN+U can choose the wrong magnetic order, or give one to a crystal that really has none."], "caution": "Some of these results are doubtful; see the notes after them.", "values": {"refractive_index_at_long_wavelengths": 3.03, "electronic_permittivity": 9.2, "refractive_index_at_589_nm": 2.96, "refractive_index_at_589_nm_by_polarisation": {"across c": 2.95, "along c": 2.97}, "birefringence_at_long_wavelengths": 0.929, "birefringence_at_589_nm": 0.049, "abbe_number": null, "onset_of_direct_absorption_at_1_per_μm_eV": 0.51, "onset_above_band_gap_eV": 0.03, "onset_of_direct_absorption_at_10_per_μm_eV": 0.57, "direct_absorption_at_589_nm_per_μm": 9.2, "efficiency_of_an_ideal_solar_cell_0.5_μm_thick_by_direct_absorption_percent": 13.0}, "structure": {"cell": {"a": 5.892, "c": 7.245}, "sites": [["Rb", "1a", 0, 0, 0], ["Rb", "2d", "1/3", "2/3", 0.3396], ["Ni", "1b", 0, 0, 0.5], ["Pu", "2d", "1/3", "2/3", 0.8228], ["O", "3e", 0.5, 0, 0], ["O", "6i", 0.1717, 0.8283, 0.6715]], "relaxed_in": "r²SCAN+U (U = 2.4 eV on Ni)", "starting_structure": "a calculated one from the Alexandria database"}, "ground_state": {"method": "r²SCAN+U", "program": "dft", "energy_above_hull_meV_per_atom": 104, "magnetic_order": "ferromagnetic"}, "notes_on_the_results": {"notes": ["Spin–orbit coupling takes much of r²SCAN+U's gap, so this spectrum, which lacks it, may be far from the real one.", "Every transition is moved up by 0.32 eV, which makes the least direct gap 0.48 eV, as in HSE06. That is also its band gap.", "The transition across r²SCAN+U's least direct gap is forbidden or nearly so: its Kane energy 2|p|²/m is under 0.01 eV. The first transition at that point whose mean Kane energy is 1 eV or more lies 2.39 eV higher. But absorption is strong just above that gap, so the transition across the least direct gap doesn't describe the edge.", "Some polarisation reaches 1 per μm at 0.50 eV, and at 0.83 eV all of them do, a spread of 0.33 eV. By axis, it is first reached at 0.50 eV across c and 0.52 eV along c.", "Up to 7 eV, the mean ε₂, smoothed by 0.1 eV, has peaks of 6.8 at 0.6 eV, 2.3 at 1.2 eV, 5.0 at 2.6 eV and 5.9 at 4.0 eV.", "Light of 589 nm lies above the direct gap, so the index there is the real part of a complex one, which we haven't tested and which can change fast with the wavelength. The mean index doesn't rise from 656 nm to 486, where it is 2.84 and 2.74, so it has no Abbe number.", "Sunlight (AM1.5G) offers 66.8 mA/cm² above the band gap of 0.48 eV, of which a film 500 nm thick on a mirror, with no reflection at its front, absorbs 63.7. With only the radiative loss of a perfect absorber with that gap, a film's efficiency would be 13.0%. That is as uncertain as the absorption near the edge.", "The shift exceeds the gap that it corrects, so the strength of the absorption near the edge is uncertain. Where that absorption is strong, the index is uncertain too, even at long wavelengths. In a magnet one shift for all transitions is crude, and those within an ion's own shell, which colour many such crystals, are missing. Its magnetic order, with its orbitals, has less symmetry than the given structure, and so adds to any difference between polarisations. Domains, or warmth, would average that part out. With Pu, spin–orbit coupling could lower the edge by anything from almost nothing to about 1.2 eV, and no value from this spectrum is corrected for that. If p, d or f levels of Pu form a band edge, spin–orbit coupling mixes them, which can brighten a weak or forbidden transition, though not one that parity forbids, and can shrink the spread between polarisations. r²SCAN+U misplaces the f levels of Pu, so the transitions from or to them are unreliable.", "The order of its spins splits polarisations that the given structure makes alike, so the spread of the onsets is unsure, and the birefringence may owe something to that order.", "The remaining notes are on the crystal's structure and ground state.", "The ground state's moments on plutonium are the spins alone, without the orbital moments that spin–orbit coupling brings. The real moments on plutonium, and their order, may be quite different, or they may vanish.", "A distortion to a lower symmetry strains the crystal by up to 0.4% and shifts atoms by up to 0.09 Å, which is averaged out in the structure that is given."]}, "run_times": {"this_property": ["HSE06 single point with band energies, 3 runs (60 atoms, 5 k-points, spin-polarised): from 24 min (bands at 6 k-points) to 36 min (bands at 8 k-points) on 32 vCPUs (Intel Xeon), summing to 88 min.", "PBEsol+U single point (60 atoms, 5 k-points, spin-polarised): 3.7 min on 16 vCPUs (Intel Xeon).", "PBEsol+U single point, 4 runs (60 atoms, 5 k-points, spin-polarised): 2.8 to 7.1 min each on 4 vCPUs (Intel Xeon), summing to 17 min.", "PBEsol+U search for the lowest filling of the orbitals (60 atoms, 5 k-points, spin-polarised, light settings): 6.9 min on 16 vCPUs (AMD EPYC).", "PBEsol+U single point, with its SCF unconverged (60 atoms, 5 k-points, spin-polarised): 10 min on 4 vCPUs (Intel Xeon).", "HSE06 single point with band energies, with its SCF unconverged (60 atoms, 5 k-points, bands at 6 k-points, spin-polarised): 6.6 min on 32 vCPUs (Intel Xeon).", "r²SCAN+U single point with independent-particle optics (60 atoms, 120 k-points, 299 empty bands, k·p interpolation between the k-points, spin-polarised): 98 min on 32 vCPUs (Intel Xeon).", "r²SCAN+U single point with independent-particle optics (60 atoms, 120 k-points, 1 k-point for the optics, 185 empty bands, spin-polarised): 2.2 h on 16 vCPUs (Intel Xeon).", "Together these used 143 vCPU-hours."]}}